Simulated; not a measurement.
{"formula": "ZrMo2O8", "space_group": "Pmn2_1", "property": "surface energy and band edges", "of": {"face": "(1 2 0)", "termination": "O, with O at 0.32 Å, O (out of MoO) at 0.42 Å, half a plane of O at 0.93 Å, MoO at 1.27 Å, Mo (out of MoO) at 1.43 Å, Zr at 1.65 Å and O at 2.01 Å beneath it as cut"}, "method": {"name": "r²SCAN on a slab, with HSE06 for the band edges that are marked so", "program": "dft", "known_error": "In our tests on ten faces, ionisation energies were on average 0.4 eV off in HSE06 and 0.8 in r²SCAN, and up to 1.1 and 1.7 too low (MgO), and seven faces' affinities 0.3 and 0.4 eV off on average, and up to 0.9 and 1.2; the surface energy is untested."}, "notes": ["The band edges are the crystal's own, and leave out the face's states in the gap.", "The cut isn't flat, but goes round some atoms.", "The cut breaks 4.7 Zr–O (2.08 to 2.11 Å) bonds per nm², for the two new faces together.", "The slab is bare and stoichiometric. A learned potential (PET-OMat) chose its cut and starting positions, from which r²SCAN relaxed it, with its middle held. A reconstruction may have been missed.", "The remaining notes are on the crystal's structure and ground state.", "A real form can lie above another if it is made at high pressure or temperature. DFT can also misrank two forms, as r²SCAN puts rutile above anatase, and hcp Co above bcc.", "In a wide-gap oxide of Ti, V, Nb, Ta, Mo or W, the gap in r²SCAN is typically 0 to 15% below the measured edge of absorption, by our tests."], "caution": "Some of these results are doubtful; see the notes after them.", "structure": {"cell": {"a": 5.908, "b": 7.34, "c": 9.195}, "sites": [["Zr", "2a", 0, 0.2389, 0], ["Mo", "2a", 0, 0.0781, 0.4012], ["Mo", "2a", 0, 0.5459, 0.6759], ["O", "2a", 0, 0.127, 0.2119], ["O", "2a", 0, 0.2757, 0.4992], ["O", "2a", 0, 0.3495, 0.7952], ["O", "2a", 0, 0.724, 0.7926], ["O", "4b", 0.2433, 0.9454, 0.447], ["O", "4b", 0.2455, 0.4197, 0.0725]], "relaxed_in": "r²SCAN", "starting_structure": "a calculated one from the Materials Project", "slab": {"atoms": 132, "thickness_A": 18.7, "surface_cell": {"a": 9.2, "b": 13.91, "gamma": 90.0}}}, "values": {"surface_energy_J_per_m2": 0.59, "ionisation_energy_eV": 9.13, "electron_affinity_eV": 5.51, "ionisation_energy_hse06_eV": 9.92, "electron_affinity_hse06_eV": 5.29, "gap_at_face_eV": 2.76, "filled_surface_states_above_valence_top_eV": 0.87, "tensile_surface_stress_averaged_over_directions_N_per_m": 0.4, "outer_atoms_move_out_from_slab_middle_A": {"O": -0.55}}, "ground_state": {"method": "r²SCAN", "program": "dft", "energy_above_hull_meV_per_atom": 8, "magnetic_order": "none"}, "notes_on_the_results": {"notes": ["Relaxing moves O atoms by up to 1.6 Å, so the values are of a face that has rearranged, and may no longer end as it was cut.", "The remaining notes are on the crystal's structure and ground state.", "The crystal lies 8 meV per atom above another structure of this formula, a measured one (COD 1540280) in space group C2/c."]}, "run_times": {"this_property": ["The learned potential PET-OMat, first guess at the structure, which DFT may not use (22 atoms): 11 s on 4 vCPUs (Intel Xeon).", "The learned potential PET-OMat, screening and relaxations of candidate slabs, 5 runs (at most 128 atoms): from 2.6 min (1 face) to 8.1 min (13 faces) on 16 vCPUs, summing to 20 min.", "r²SCAN single point, 14 runs: from 34 s (66 atoms, 4 k-points, cell with vacuum) to 8.8 min (66 atoms, 80 k-points, cell with vacuum) on 16 vCPUs (AMD EPYC), summing to 38 min.", "r²SCAN single point, 6 runs: from 22 s (22 atoms, 36 k-points) to 97 s (44 atoms, 6 k-points, cell with vacuum) on 4 vCPUs (AMD EPYC), summing to 3.9 min.", "r²SCAN relaxation in a fixed cell, 6 runs (cell with vacuum): from 4.8 min (66 atoms, 4 k-points, 8 steps) to 29 min (132 atoms, 4 k-points, 10 steps) on 16 vCPUs (AMD EPYC), summing to 86 min.", "r²SCAN single point with band energies, 3 runs (cell with vacuum): from 4.3 min (66 atoms, 12 k-points, bands at 18 k-points) to 21 min (132 atoms, 6 k-points, bands at 12 k-points) on 16 vCPUs (AMD EPYC), summing to 36 min.", "r²SCAN single point with band energies, 2 runs (22 atoms, bands at 1 k-point): 22 s (18 k-points) and 23 s (24 k-points) on 4 vCPUs (AMD EPYC).", "HSE06 single point with band energies (22 atoms, 18 k-points, bands at 4 k-points): 70 s on 16 vCPUs (AMD EPYC).", "HSE06 single point (44 atoms, 6 k-points, cell with vacuum): 13 min on 16 vCPUs (AMD EPYC).", "HSE06 single point, 2 runs (cell with vacuum): 23 min (66 atoms, 4 k-points) and 49 min (88 atoms, 2 k-points) on 32 vCPUs (AMD EPYC).", "Together these used 90 vCPU-hours.", "These runs were for 5 cuts of its faces together."]}}